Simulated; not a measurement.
{"formula": "Ba3Au3Zn8", "space_group": "C2/m", "property": "relaxed structure and formation energy", "method": {"name": "r²SCAN", "program": "dft", "known_error": "On alloys and other crystals with few anions or none in our tests, it missed measured formation enthalpies by 0.05 eV per atom and volumes by 1.5% on average. Its competing phases and elements may have used any of our builds. Put on one zero, their energies agreed within 0.13 meV per atom in nine of ten, but about one magnetic run in fifty ended in another state."}, "notes": ["DFT took every step of the relaxation. No distortion of lower symmetry was looked for, except any that an order of spins or orbitals brings, so the crystal may be unstable against one.", "The values with spin–orbit coupling rest on a further run, with no atom moved. All the others leave it out.", "The hull is built from a list of measured and predicted phases of these elements, in the same method. Most of those were relaxed by a learned potential and then loosely by DFT, which in a few left the potential's cell as it was.", "In our tests the cohesive energies of 22 transition metals missed by 0.4 eV per atom on average, and a compound carries its elements' errors in proportion.", "The states at the Fermi level are averaged over about 0.1 eV.", "A label such as Ba1 counts that element's sites, in the structure's order.", "The formation energy is relative to bcc Ba, fcc Au and hcp Zn.", "Our list of phases has no other structure of this formula, so none was compared."], "caution": "Some of these results are doubtful; see the notes after them.", "values": {"formation_energy_eV_per_atom": -0.363, "energy_above_hull_meV_per_atom": 83, "cohesive_energy_eV_per_atom": 2.37, "band_gap_eV": 0.0, "states_at_fermi_level_per_eV_per_atom": 0.36, "unenhanced_sommerfeld_coefficient_mJ_per_K2_per_mol_of_atoms": 0.84, "density_g_per_cm3": 7.91, "volume_Å3_per_atom": 22.88, "magnetic_order": "none", "formation_energy_with_spin_orbit_eV_per_atom": -0.37, "band_gap_with_spin_orbit_eV": 0.0, "states_at_fermi_level_with_spin_orbit_per_eV_per_atom": 0.36, "dimensions_of_bonding": 3, "is_polar": false, "nearest_neighbours_Å": {"Au–Zn": 2.58, "Zn–Zn": 2.62, "Ba–Zn": 3.21}, "neighbours": {"Ba1": "8 Zn (2 at 3.21, 2 at 3.25 and 4 at 3.43 Å) and 4 Au at 3.31 Å", "Ba2": "11 Zn at 3.36 to 3.83 Å and 3 Au (2 at 3.40 and 1 at 3.54 Å)", "Au1": "8 Zn (2 at 2.58, 2 at 2.62 and 4 at 2.73 Å)", "Au2": "4 Zn (2 at 2.66 and 2 at 2.77 Å) and 5 Ba (2 at 3.31, 2 at 3.40 and 1 at 3.54 Å)", "Zn1": "3 Au (1 at 2.58 and 2 at 2.66 Å), 2 Zn at 2.88 Å and 4 Ba (1 at 3.21, 2 at 3.36 and 1 at 3.69 Å) [1 more Zn at 3.45 Å]", "Zn2": "1 Au at 2.62 Å, 4 Zn (2 at 2.62 and 2 at 2.82 Å) and 4 Ba (1 at 3.25, 2 at 3.40 and 1 at 3.83 Å) [2 more Zn at 3.45 to 3.74 Å]", "Zn3": "3 Zn (2 at 2.62 and 1 at 2.69 Å), 1 Au at 2.77 Å and 5 Ba (2 at 3.43, 2 at 3.46 and 1 at 3.51 Å)", "Zn4": "6 Zn at 2.69 to 3.12 Å, 3 Au (2 at 2.73 and 1 at 2.77 Å) and 2 Ba at 3.65 and 3.73 Å"}, "lowest_mixture_of_other_formulas": [{"formula": "Ba3Au4Zn2", "space_group": "C2/m", "share_of_atoms": 0.482, "formation_energy_eV_per_atom": -0.676, "structure_is_from": "Alexandria"}, {"formula": "BaZn13", "space_group": "Fm-3c", "share_of_atoms": 0.344, "formation_energy_eV_per_atom": -0.216, "structure_is_from": "the Materials Project"}, {"formula": "BaZn5", "space_group": "Cmcm", "share_of_atoms": 0.174, "formation_energy_eV_per_atom": -0.26, "structure_is_from": "the Materials Project"}], "energy_above_that_mixture_meV_per_atom": 83}, "structure": {"cell": {"a": 17.855, "b": 4.476, "c": 9.363, "beta": 121.14}, "sites": [["Ba", "2a", 0, 0, 0], ["Ba", "4i", 0.2814, 0, 0.291], ["Au", "2c", 0, 0, 0.5], ["Au", "4i", 0.3665, 0, 0.7262], ["Zn", "4i", 0.1109, 0, 0.4011], ["Zn", "4i", 0.1147, 0, 0.8206], ["Zn", "4i", 0.3579, 0, 0.0133], ["Zn", "4i", 0.4953, 0, 0.3287]], "relaxed_in": "r²SCAN", "before_relaxation": {"source": "a calculated one from the Alexandria database", "space_group": "C2/m", "cell": {"a": 17.762, "b": 4.577, "c": 9.493, "beta": 121.93}, "sites": [["Ba", "2a", 0, 0, 0], ["Ba", "4i", 0.2843, 0, 0.2962], ["Au", "2c", 0, 0, 0.5], ["Au", "4i", 0.3638, 0, 0.7232], ["Zn", "4i", 0.1142, 0, 0.4032], ["Zn", "4i", 0.1226, 0, 0.8282], ["Zn", "4i", 0.3493, 0, 0.0048], ["Zn", "4i", 0.4939, 0, 0.3258]]}}, "notes_on_the_results": {"notes": ["Started from a learned potential's guess instead, DFT relaxes the crystal into another form, which isn't clearly lower.", "No lower state came from starting with parallel spins."]}, "run_times": {"relaxation_and_ground_state": ["The learned potential PET-MAD, first guess at the structure, which DFT may not use (14 atoms): 11 s on 4 vCPUs (Intel Xeon).", "r²SCAN single point, 4 runs (14 atoms): from 41 s to 46 s (both of those: 120 k-points, light settings) on 4 vCPUs (Intel Xeon), summing to 2.9 min.", "r²SCAN single point, 6 runs (14 atoms): from 15 s (288 k-points) to 36 s (120 k-points, spin-polarised, light settings) on 16 vCPUs, summing to 2.2 min.", "r²SCAN relaxation, 3 runs (14 atoms): from 13 s (48 k-points, 4 steps) to 36 s (135 k-points, 7 steps) on 16 vCPUs (Intel Xeon), summing to 74 s.", "r²SCAN single point with band energies (14 atoms, 135 k-points, bands at 218 k-points): 85 s on 16 vCPUs (Intel Xeon).", "r²SCAN single point with density of states (14 atoms, 81 k-points, 648-point k-mesh for the density of states): 25 s on 16 vCPUs (Intel Xeon).", "r²SCAN+SOC single point with density of states (14 atoms, 81 k-points, 648-point k-mesh for the density of states): 89 s on 16 vCPUs (Intel Xeon).", "Together these used 2.0 vCPU-hours."]}}